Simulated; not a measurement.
{"formula": "NaGaTa(PO4)3", "space_group": "R3c", "property": "orbital make-up of the electronic states", "method": {"name": "r²SCAN, with Löwdin's projections of the states", "program": "our DFT code", "known_error": "In our tests on 61 crystals, our DFT code and VASP agreed within 0.05 eV on a centre and 1 point on a share nine times in ten, but another choice of orbitals often changes a share by 10 to 60% of itself, and typically moves a centre by 0.1 eV, or by 0.3 for an early metal's d and 0.7 for a metal's p."}, "notes": ["Our DFT code projects the states on free atoms' orbitals, made orthogonal by Löwdin's method, and our own script averages over energy, so counts and shares are approximate.", "A shell's centre is the mean energy of the middle 80% of its filled states, over all its element's atoms, and its marks are the means around their 10% and 90% points. Its count includes its share of the bonds, so a formally empty shell has one too.", "What a shell has below the lowest energy that is counted, as in the 2s bands of N, O and F, is left out, so its count can be short.", "Energies are from the valence-band top, and states are counted down to −12 eV, or −17 for Ga 4s. A shell may have gaps between its marks, so its centre is a mean and needn't be a level. Weight in a distant band can pull a mark far out, and the centre too.", "The shares of the highest filled and the lowest empty state are means over any states that are degenerate with them. Those within 0.3 eV can differ, since a flatter band nearby can outweigh that state.", "The rest of the states lies in shells that aren't named, such as most elements' outer s, or in no orbital, as between the atoms. Most metals' empty p shells aren't projected on, so their neighbours' counts and shares take in part of that weight.", "These states are calculated without spin–orbit coupling, which would split Ta 5d.", "The remaining notes are on the crystal's structure and ground state.", "In a wide-gap oxide of Ti, V, Nb, Ta, Mo or W, the gap in r²SCAN is typically 0 to 15% below the measured edge of absorption, by our tests."], "values": {"filled_shells": {"Ga 4s": {"electrons_per_atom": 0.5, "centre_eV": -8.02, "lower_mark_eV": -9.5, "upper_mark_eV": -4.5}, "Ga 4p": {"electrons_per_atom": 0.8, "centre_eV": -5.56, "lower_mark_eV": -8.0, "upper_mark_eV": -2.5}, "Ta 5d": {"electrons_per_atom": 2.3, "centre_eV": -5.08, "lower_mark_eV": -8.7, "upper_mark_eV": -2.0}, "P 3p": {"electrons_per_atom": 1.0, "centre_eV": -5.33, "lower_mark_eV": -7.4, "upper_mark_eV": -2.4}, "O 2p": {"electrons_per_atom": 5.0, "centre_eV": -3.08, "lower_mark_eV": -7.1, "upper_mark_eV": -0.7}}, "shares_within_0.3_eV_of_the_valence_band_top_percent": {"O 2p": 98, "the rest": 1}, "shares_within_0.3_eV_of_the_conduction_band_bottom_percent": {"Ta 5d": 71, "O 2p": 19, "P 3p": 4, "the rest": 7}, "shares_of_the_highest_filled_state_percent": {"O 2p": 99, "the rest": 1}, "shares_of_the_lowest_empty_state_percent": {"Ta 5d": 71, "O 2p": 17, "P 3p": 3, "the rest": 8}}, "structure": {"cell": {"a": 8.571, "c": 21.9}, "sites": [["Na", "6a", 0, 0, 0.0019], ["Ga", "6a", 0, 0, 0.1421], ["Ta", "6a", 0, 0, 0.3536], ["P", "18b", 0.0097, 0.2929, 0.2448], ["O", "18b", 0.0258, 0.1941, 0.909], ["O", "18b", 0.0244, 0.2018, 0.1883], ["O", "18b", 0.1555, 0.4716, 0.9697], ["O", "18b", 0.1709, 0.4789, 0.2509]], "relaxed_in": "r²SCAN", "starting_structure": "a calculated one from the Materials Project"}, "ground_state": {"method": "r²SCAN", "program": "our DFT code", "energy_above_hull_meV_per_atom": 2, "magnetic_order": "none"}, "run_times": {"this_property": ["Our DFT code, r²SCAN single point with density of states (36 atoms, 4×4×4 k-mesh, 8×8×8 k-mesh for the density of states): 2.4 min on 16 vCPUs (Intel Xeon)."]}}